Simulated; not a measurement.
{"material": "amorphous ErTaO₄ on monolayer WS₂", "family": "amorphous insulators on monolayer channels", "design": {"channel": "WS2", "host": "Ta", "guest": "Er", "share": 0.5, "nitrogen": 0}, "what": "one periodic stack of amorphous ErTaO₄ and monolayer WS₂, with two interfaces", "formula": "Er18Ta18W12H8O76S24", "method": "A stack is periodic, with one perfect trigonal prismatic sheet of 12 formula units between the two faces of a film of the insulator. The film was melted and quenched alone by the learned potential PET-MAD, with every mass set to 25 u, and four hydrogens on each face, which extra anions balance (two H₂O in an oxide). Restraints kept it within 21 Å, the anions apart, and each hydrogen on an anion near its face. That potential, with D3's dispersion, laid the sheet on the film and set the stack's height. Then r²SCAN+rVV10 relaxed its atoms for up to about eight steps at Γ, and r²SCAN at one other k-point lined up the sheet and the film's middle by the potentials at their atoms. The insulator's edges are medians over 6 cells of the glass alone, which PET-MAD quenched and r²SCAN relaxed. They are from PBE0 with 1/ε∞ of exact exchange, in one snapshot of PET-MAD's zero-point and 300 K vibrations. The sheet is cut from the 2H crystal, as r²SCAN+rVV10 relaxes that. Its edges are the free sheet's in HSE06, each moved as spin–orbit coupling moves r²SCAN's. The code is our DFT code, but for the crystal, the spin–orbit shifts and the glass's ε∞, which are VASP's.", "check_against_measurements": {"summary": "This method failed its check, against 20 barriers for holes by photoemission on MoS₂ and WS₂ of one or more layers. A change of insulator was 1.31 eV off (root mean square), where 0.5 was allowed and predicting no change gives 1.28. The values were 1.0 eV off, and the worst, one each of TiO₂ and ZnO, 2.5 eV. Three changes of channel on silica were 0.95 eV off, against 0.57. Six conduction edges by internal photoemission were from 0.4 eV too low to 1.4 eV too high. These figures are from before hydrogen was tethered to the anions in the melt. The channel's gap, which the barrier for electrons subtracts, is unchecked, as are the density, the permittivity and the bonds.", "properties": {}}, "known_limit": "Where our DFT code holds a lanthanide's 4f shell in the core, it uses pslibrary's PAW files with an added f projector. That projector was set by agreement with VASP, so a repeat in VASP isn't wholly independent.", "caveats": ["The barriers rest on the dipoles of the film's faces, which the potential and the assumed amount of hydrogen set, and the standard errors leave that out. The potential feels no long-range field, and nothing keeps a film unpolarised. So a stack's barriers are for the film's middle, between faces whose own can differ by 2 eV. An insulator that is grown on a sheet may meet it quite differently, and its screening of the sheet's gap isn't included.", "A stack has a gap if r²SCAN gives it over 0.3 eV at its one k-point. The others are averaged in, and the mean is unsound if they are the majority.", "The learned potential treated Er as Y. DFT has Er with its 4f shell in the core, so the edges leave out any 4f levels.", "By our own rule, a cell is partly crystallised if its cations' strongest Bragg peak is over half a perfect crystal's. Glassy ones have 0.15 to 0.4 of it, and some lie between.", "The hybrid's gaps of these glasses can miss those of real films by about 2 eV either way. Silica's is 9.9 eV against a measured 8.9 (Afanas'ev and Stesmans, 2000).", "The quick quench leaves defects in some films, such as molecules of water, or silicon with under four anions."], "this_stack": {"electron_barrier_ev": 1.65, "hole_barrier_ev": 1.959, "r2scan_gap_at_one_k_point_ev": 2.486}, "mean_of_all_stacks": {"electron_barrier_ev": 1.552, "hole_barrier_ev": 2.058, "percent_with_a_gap": 100.0}, "partly_crystallised": false, "strongest_bragg_peak_of_the_cations": 0.258, "closest_pair_across_without_hydrogen": {"atoms": "S–O", "angstrom": 3.07}, "hydrogens_on_no_anion": 0, "oxygens_with_two_or_more_hydrogens": 1, "quench_ps": 14.1, "structure_from_learned_potential": {"lattice_angstrom": [[10.97, 0.0, 0.0], [-5.485, 9.5, 0.0], [0.0, 0.0, 25.366]], "sites_fractional": [["W", 0.1713, 0.6684, 0.0533], ["S", 0.8362, 0.335, 0.9924], ["S", 0.8382, 0.3356, 0.1157], ["W", 0.3371, 0.0014, 0.0542], ["S", 0.003, 0.6676, 0.9925], ["S", 0.0042, 0.6687, 0.1146], ["W", 0.1696, 0.1682, 0.0536], ["S", 0.8361, 0.835, 0.9926], ["S", 0.8371, 0.8355, 0.1157], ["W", 0.3383, 0.5019, 0.0529], ["S", 0.0025, 0.1677, 0.9921], ["S", 0.0039, 0.1692, 0.1153], ["W", 0.5036, 0.835, 0.0543], ["S", 0.1697, 0.5011, 0.9916], ["S", 0.1723, 0.5009, 0.1138], ["W", 0.5037, 0.3348, 0.0544], ["S", 0.17, 0.0013, 0.9926], ["S", 0.17, 0.0023, 0.1153], ["W", 0.6698, 0.6689, 0.0545], ["S", 0.3375, 0.3338, 0.992], ["S", 0.3364, 0.335, 0.1148], ["W", 0.8361, 0.0016, 0.0543], ["S", 0.5049, 0.6697, 0.9921], ["S", 0.5022, 0.6674, 0.1157], ["W", 0.6702, 0.1684, 0.0545], ["S", 0.3377, 0.8357, 0.9923], ["S", 0.3357, 0.8338, 0.1159], ["W", 0.8368, 0.5009, 0.0542], ["S", 0.504, 0.1688, 0.993], ["S", 0.5033, 0.1686, 0.1159], ["W", 0.0029, 0.8352, 0.0539], ["S", 0.6706, 0.5026, 0.9936], ["S", 0.6706, 0.5017, 0.1159], ["W", 0.0031, 0.3344, 0.0535], ["S", 0.6699, 0.0023, 0.9927], ["S", 0.6699, 0.0019, 0.1162], ["O", 0.6854, 0.6285, 0.8119], ["O", 0.1968, 0.1503, 0.6583], ["Ta", 0.8183, 0.9994, 0.4181], ["Ta", 0.7154, 0.5361, 0.6339], ["Ta", 0.6447, 0.4397, 0.5102], ["O", 0.456, 0.3527, 0.531], ["O", 0.7508, 0.9741, 0.4955], ["Ta", 0.0113, 0.0868, 0.684], ["Ta", 0.2097, 0.9108, 0.3207], ["O", 0.8727, 0.3815, 0.3743], ["Ta", 0.1902, 0.1568, 0.8094], ["O", 0.3161, 0.7, 0.6224], ["O", 0.331, 0.924, 0.7359], ["O", 0.6654, 0.286, 0.486], ["Ta", 0.6625, 0.2504, 0.8417], ["Er", 0.7438, 0.2016, 0.6285], ["O", 0.8449, 0.2486, 0.55], ["O", 0.3276, 0.0578, 0.5696], ["O", 0.3519, 0.5524, 0.723], ["O", 0.2828, 0.4802, 0.2929], ["Er", 0.8981, 0.2183, 0.785], ["O", 0.1135, 0.619, 0.7033], ["O", 0.7274, 0.7117, 0.6239], ["Er", 0.9944, 0.6706, 0.5069], ["Ta", 0.809, 0.2846, 0.3056], ["Ta", 0.5144, 0.038, 0.7184], ["Ta", 0.1906, 0.0203, 0.5174], ["O", 0.9932, 0.8795, 0.5208], ["O", 0.8041, 0.5714, 0.4551], ["O", 0.3394, 0.9059, 0.2696], ["Ta", 0.1142, 0.6136, 0.6228], ["O", 0.8288, 0.1871, 0.4402], ["O", 0.0596, 0.1982, 0.8334], ["Er", 0.7716, 0.8034, 0.5437], ["O", 0.8681, 0.0322, 0.7421], ["O", 0.0678, 0.5353, 0.2137], ["O", 0.496, 0.7833, 0.2573], ["O", 0.5212, 0.1687, 0.6705], ["O", 0.3027, 0.4708, 0.5519], ["O", 0.8537, 0.3187, 0.7013], ["O", 0.3675, 0.7481, 0.5002], ["O", 0.6088, 0.6222, 0.4956], ["Er", 0.9556, 0.6058, 0.3564], ["Ta", 0.6778, 0.6148, 0.4096], ["Er", 0.372, 0.8798, 0.5671], ["Er", 0.5209, 0.7116, 0.6559], ["O", 0.6355, 0.1268, 0.7763], ["O", 0.1011, 0.269, 0.7296], ["O", 0.4878, 0.1076, 0.8671], ["O", 0.6946, 0.9631, 0.365], ["Er", 0.262, 0.6687, 0.266], ["O", 0.2103, 0.8515, 0.5014], ["O", 0.9058, 0.5564, 0.6484], ["O", 0.9535, 0.6965, 0.7514], ["Er", 0.8314, 0.8148, 0.759], ["O", 0.3121, 0.3367, 0.3763], ["O", 0.053, 0.538, 0.5558], ["Ta", 0.0021, 0.3812, 0.4296], ["Er", 0.125, 0.218, 0.3257], ["Ta", 0.1592, 0.4609, 0.7176], ["O", 0.7114, 0.4891, 0.7096], ["O", 0.3181, 0.6955, 0.3567], ["O", 0.9999, 0.0957, 0.394], ["O", 0.1644, 0.0461, 0.3028], ["O", 0.646, 0.3613, 0.5921], ["O", 0.7958, 0.2154, 0.8653], ["Er", 0.3009, 0.8141, 0.4283], ["Er", 0.0691, 0.306, 0.5668], ["Ta", 0.4326, 0.6255, 0.5162], ["O", 0.0933, 0.7243, 0.2921], ["O", 0.0414, 0.4532, 0.7755], ["O", 0.9509, 0.8939, 0.6783], ["Er", 0.5288, 0.5002, 0.7494], ["O", 0.1166, 0.4312, 0.6431], ["O", 0.5429, 0.6291, 0.3646], ["O", 0.7929, 0.5945, 0.5541], ["O", 0.5483, 0.4118, 0.4347], ["O", 0.7808, 0.4004, 0.7922], ["O", 0.1245, 0.4052, 0.3771], ["O", 0.5832, 0.9506, 0.6748], ["O", 0.9441, 0.2324, 0.2976], ["Er", 0.3998, 0.2536, 0.6151], ["O", 0.1054, 0.0106, 0.7604], ["O", 0.378, 0.9869, 0.3671], ["O", 0.6604, 0.4004, 0.8816], ["O", 0.2896, 0.1137, 0.4555], ["O", 0.5533, 0.76, 0.5687], ["O", 0.061, 0.5732, 0.4415], ["Er", 0.1228, 0.8521, 0.7017], ["O", 0.1479, 0.7996, 0.6152], ["O", 0.6854, 0.133, 0.2508], ["O", 0.6333, 0.7191, 0.7246], ["O", 0.521, 0.0224, 0.4607], ["Er", 0.5113, 0.1887, 0.4125], ["O", 0.1651, 0.1725, 0.5392], ["O", 0.3636, 0.5452, 0.4451], ["Er", 0.5375, 0.9688, 0.3099], ["O", 0.2305, 0.0748, 0.869], ["O", 0.7662, 0.6087, 0.3507], ["O", 0.8662, 0.4563, 0.2762], ["O", 0.925, 0.1331, 0.6293], ["O", 0.1169, 0.8171, 0.3869], ["O", 0.3614, 0.3051, 0.7876], ["O", 0.7887, 0.8119, 0.4279], ["O", 0.5137, 0.4698, 0.6525], ["O", 0.6272, 0.1922, 0.3406], ["Ta", 0.3452, 0.5291, 0.3633], ["Ta", 0.6913, 0.117, 0.504], ["O", 0.5921, 0.0497, 0.5684], ["Ta", 0.894, 0.5015, 0.7324], ["O", 0.0901, 0.3281, 0.4807], ["Er", 0.2917, 0.3189, 0.4662], ["H", 0.7267, 0.11, 0.2216], ["H", 0.982, 0.5048, 0.2381], ["H", 0.5451, 0.7318, 0.2615], ["H", 0.0515, 0.5843, 0.1852], ["H", 0.1828, 0.0462, 0.9027], ["H", 0.5941, 0.3848, 0.9092], ["H", 0.3902, 0.0858, 0.8705], ["H", 0.7065, 0.5778, 0.8383]]}, "structure_after_r2scan": {"lattice_angstrom": [[10.97, 0.0, 0.0], [-5.485, 9.5, 0.0], [0.0, 0.0, 25.366]], "sites_fractional": [["W", 0.2107, 0.7028, 0.0509], ["S", 0.8762, 0.3693, 0.989], ["S", 0.8763, 0.3685, 0.1129], ["W", 0.3768, 0.0358, 0.0514], ["S", 0.0431, 0.7027, 0.9894], ["S", 0.0436, 0.7028, 0.1126], ["W", 0.2099, 0.2031, 0.0511], ["S", 0.8767, 0.8696, 0.9894], ["S", 0.8767, 0.87, 0.1133], ["W", 0.3774, 0.5362, 0.0506], ["S", 0.043, 0.2026, 0.9891], ["S", 0.0435, 0.2034, 0.1131], ["W", 0.5432, 0.8693, 0.0512], ["S", 0.2101, 0.5361, 0.9888], ["S", 0.2117, 0.536, 0.1123], ["W", 0.5437, 0.3695, 0.0514], ["S", 0.2097, 0.0358, 0.9897], ["S", 0.21, 0.0365, 0.1131], ["W", 0.7103, 0.7031, 0.0515], ["S", 0.3771, 0.3689, 0.989], ["S", 0.3767, 0.3698, 0.1128], ["W", 0.8768, 0.0363, 0.0512], ["S", 0.5444, 0.7035, 0.9892], ["S", 0.5429, 0.7023, 0.113], ["W", 0.71, 0.2027, 0.0512], ["S", 0.3771, 0.8697, 0.9892], ["S", 0.3765, 0.869, 0.1133], ["W", 0.8762, 0.5354, 0.0512], ["S", 0.5432, 0.2023, 0.9897], ["S", 0.5434, 0.2026, 0.1133], ["W", 0.043, 0.8697, 0.0514], ["S", 0.7105, 0.537, 0.9898], ["S", 0.71, 0.536, 0.1134], ["W", 0.0432, 0.3694, 0.0509], ["S", 0.7099, 0.036, 0.9893], ["S", 0.7099, 0.0361, 0.1132], ["O", 0.6742, 0.6241, 0.8077], ["O", 0.1823, 0.1745, 0.6468], ["Ta", 0.7998, 0.9839, 0.4209], ["Ta", 0.7079, 0.5322, 0.6325], ["Ta", 0.6315, 0.4264, 0.5112], ["O", 0.4389, 0.3328, 0.5299], ["O", 0.7375, 0.962, 0.4984], ["Ta", 0.009, 0.0783, 0.6842], ["Ta", 0.1955, 0.8983, 0.3263], ["O", 0.8595, 0.37, 0.3787], ["Ta", 0.1817, 0.1656, 0.8021], ["O", 0.3073, 0.6886, 0.6192], ["O", 0.3212, 0.9074, 0.7359], ["O", 0.659, 0.2755, 0.4876], ["Ta", 0.6506, 0.2421, 0.8396], ["Er", 0.7375, 0.1743, 0.6312], ["O", 0.8366, 0.2314, 0.5543], ["O", 0.3119, 0.0473, 0.5708], ["O", 0.3421, 0.5458, 0.7205], ["O", 0.2645, 0.4678, 0.2963], ["Er", 0.8874, 0.2085, 0.7849], ["O", 0.1027, 0.6094, 0.7034], ["O", 0.721, 0.7077, 0.6221], ["Er", 0.9812, 0.6607, 0.5059], ["Ta", 0.7973, 0.2743, 0.3104], ["Ta", 0.5019, 0.0285, 0.7172], ["Ta", 0.1773, 0.006, 0.5172], ["O", 0.9797, 0.8641, 0.5202], ["O", 0.7922, 0.5587, 0.4555], ["O", 0.3247, 0.8926, 0.2753], ["Ta", 0.1046, 0.6054, 0.6224], ["O", 0.8165, 0.173, 0.4431], ["O", 0.046, 0.1915, 0.8324], ["Er", 0.7563, 0.7857, 0.5399], ["O", 0.8665, 0.0222, 0.7438], ["O", 0.0675, 0.5376, 0.216], ["O", 0.4799, 0.7732, 0.2649], ["O", 0.5014, 0.1574, 0.6703], ["O", 0.2891, 0.4526, 0.5561], ["O", 0.8408, 0.3108, 0.7004], ["O", 0.3519, 0.7316, 0.5023], ["O", 0.5906, 0.6002, 0.4978], ["Er", 0.9451, 0.5927, 0.362], ["Ta", 0.664, 0.5988, 0.4102], ["Er", 0.3594, 0.871, 0.5669], ["Er", 0.5101, 0.7014, 0.6526], ["O", 0.627, 0.1214, 0.774], ["O", 0.0963, 0.2604, 0.7318], ["O", 0.4745, 0.096, 0.864], ["O", 0.6722, 0.9481, 0.3691], ["Er", 0.2492, 0.6588, 0.274], ["O", 0.1989, 0.8379, 0.5035], ["O", 0.8975, 0.5543, 0.6489], ["O", 0.9437, 0.6891, 0.7522], ["Er", 0.8171, 0.8021, 0.7546], ["O", 0.2922, 0.3183, 0.3794], ["O", 0.0359, 0.5346, 0.5562], ["Ta", 0.9887, 0.368, 0.4345], ["Er", 0.1058, 0.1999, 0.3305], ["Ta", 0.1492, 0.4522, 0.7172], ["O", 0.7016, 0.4859, 0.7087], ["O", 0.2958, 0.6744, 0.3628], ["O", 0.9818, 0.0758, 0.3967], ["O", 0.1471, 0.0314, 0.3082], ["O", 0.6324, 0.357, 0.5907], ["O", 0.7862, 0.2097, 0.8628], ["Er", 0.2897, 0.8017, 0.4316], ["Er", 0.0622, 0.283, 0.5716], ["Ta", 0.415, 0.6074, 0.5188], ["O", 0.0813, 0.7106, 0.2986], ["O", 0.0271, 0.4404, 0.7747], ["O", 0.9521, 0.8872, 0.6771], ["Er", 0.5202, 0.498, 0.7456], ["O", 0.102, 0.4209, 0.6433], ["O", 0.5259, 0.6068, 0.3653], ["O", 0.7837, 0.5856, 0.5533], ["O", 0.5376, 0.3952, 0.4343], ["O", 0.7674, 0.3946, 0.7915], ["O", 0.1075, 0.3848, 0.3819], ["O", 0.576, 0.9453, 0.6734], ["O", 0.9276, 0.2158, 0.303], ["Er", 0.3939, 0.2488, 0.6133], ["O", 0.1236, 0.0267, 0.7491], ["O", 0.3667, 0.9731, 0.3715], ["O", 0.6374, 0.3865, 0.8803], ["O", 0.2799, 0.1014, 0.456], ["O", 0.5452, 0.7476, 0.5676], ["O", 0.049, 0.5619, 0.4437], ["Er", 0.1147, 0.8361, 0.7037], ["O", 0.1473, 0.7957, 0.6192], ["O", 0.6717, 0.1213, 0.2553], ["O", 0.6232, 0.7143, 0.7209], ["O", 0.5066, 0.0087, 0.4652], ["Er", 0.4988, 0.1735, 0.4166], ["O", 0.1438, 0.1544, 0.5353], ["O", 0.3501, 0.5265, 0.4482], ["Er", 0.5245, 0.9636, 0.3131], ["O", 0.2205, 0.073, 0.8588], ["O", 0.7646, 0.6075, 0.3527], ["O", 0.8625, 0.4459, 0.28], ["O", 0.9053, 0.1163, 0.6334], ["O", 0.1047, 0.8035, 0.3926], ["O", 0.3563, 0.3186, 0.7888], ["O", 0.7646, 0.7943, 0.4328], ["O", 0.5051, 0.4663, 0.6514], ["O", 0.6129, 0.183, 0.3446], ["Ta", 0.3283, 0.5107, 0.3663], ["Ta", 0.68, 0.1064, 0.5075], ["O", 0.5771, 0.0401, 0.5711], ["Ta", 0.8822, 0.4927, 0.7318], ["O", 0.0796, 0.3211, 0.4862], ["Er", 0.2746, 0.3019, 0.4679], ["H", 0.7169, 0.0972, 0.228], ["H", 0.9797, 0.5006, 0.2395], ["H", 0.5313, 0.7237, 0.268], ["H", 0.0541, 0.594, 0.1898], ["H", 0.1754, 0.0524, 0.8929], ["H", 0.5525, 0.3622, 0.8994], ["H", 0.3764, 0.0734, 0.863], ["H", 0.6939, 0.5728, 0.8342]]}, "definitions": "The barrier for holes is the channel's valence edge less the insulator's, and that for electrons is the insulator's conduction edge less the channel's. By our own rule, the glass's valence edge passes over one filled level for every 20 anions, which in oxides usually puts it 0.2 to 0.7 eV under the highest, and with nitrogen can put it further. Its conduction edge passes over up to as many empty levels that are spread over fewer than ten atoms.", "run_times": ["r²SCAN and HSE06 on the channel in our DFT code, 2 runs (3 to 12 atoms): 22 to 28 s each on 16 vCPUs (AMD EPYC, Intel Xeon).", "melt, quench and vibrations of the glass with PET-MAD, 6 runs (96 atoms): 819 to 1,031 s each on 4 vCPUs (Intel Xeon).", "r²SCAN relaxation of the glass in our DFT code, 6 runs (96 atoms): 144 to 791 s each on 16 vCPUs (AMD EPYC, Intel Xeon).", "levels of the glass in our DFT code, once with HSE06 and twice with dielectric-dependent PBE0, 6 runs (96 atoms): 209 to 1,172 s each on 16 vCPUs (AMD EPYC, Intel Xeon).", "melt and quench of the film with PET-MAD, 16 runs (120 atoms): 681 to 2,093 s each on 4 vCPUs (AMD EPYC, Intel Xeon).", "relaxation of the sheet on the film with PET-MAD and D3, 16 runs (156 atoms): 253 to 636 s each on 4 vCPUs (AMD EPYC, Intel Xeon).", "r²SCAN+rVV10 relaxation of the stack in our DFT code, 16 runs (156 atoms): 68 to 209 s each on 16 vCPUs (AMD EPYC, Intel Xeon)."]}